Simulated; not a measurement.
{"formula": "Ti4W2In3C3", "space_group": "C2/c", "property": "orbital make-up of the electronic states", "method": {"name": "r²SCAN, with Löwdin's projections of the states", "program": "our DFT code", "known_error": "In our tests on 61 crystals, our DFT code and VASP agreed within 0.05 eV on a centre and 1 point on a share nine times in ten, but another choice of orbitals often changes a share by 10 to 60% of itself, and typically moves a centre by 0.1 eV, or by 0.3 for an early metal's d and 0.7 for a metal's p."}, "notes": ["Our DFT code projects the states on free atoms' orbitals, made orthogonal by Löwdin's method, and our own script averages over energy, so counts and shares are approximate.", "A shell's centre is the mean energy of the middle 80% of its filled states, over all its element's atoms, and its marks are the means around their 10% and 90% points. Its count includes its share of the bonds, so a formally empty shell has one too.", "Energies are from the Fermi level, and states are counted down to −17 eV. A shell may have gaps between its marks, so its centre is a mean and needn't be a level. Weight in a distant band can pull a mark far out, and the centre too.", "Densities of states are of both spins, and are converged to about 5%, except beside narrow peaks and in dips. Those at the Fermi level are averaged over about 0.1 eV, so beside a steep edge they take in its tail.", "The rest of the states lies in shells that aren't named, such as most elements' outer s, or in no orbital, as between the atoms. Most metals' empty p shells aren't projected on, so their neighbours' counts and shares take in part of that weight.", "These states are calculated without spin–orbit coupling, which would split In 5p and W 5d."], "structure": {"cell": {"a": 9.287, "b": 5.375, "c": 14.423, "beta": 102.39}, "sites": [["Ti", "8f", 0.1104, 0.0788, 0.0829], ["Ti", "8f", 0.2203, 0.087, 0.4171], ["W", "8f", 0.0612, 0.4133, 0.9227], ["In", "4e", 0, 0.908, 0.25], ["In", "8f", 0.1624, 0.4208, 0.249], ["C", "4c", 0.25, 0.25, 0], ["C", "8f", 0.0835, 0.2497, 0.5]], "relaxed_in": "r²SCAN", "starting_structure": "a calculated one from the Open Quantum Materials Database"}, "values": {"filled_shells": {"Ti 3d": {"electrons_per_atom": 2.9, "centre_eV": -2.63, "lower_mark_eV": -6.9, "upper_mark_eV": -0.5}, "W 5d": {"electrons_per_atom": 4.9, "centre_eV": -3.52, "lower_mark_eV": null, "upper_mark_eV": -0.8}, "In 5s": {"electrons_per_atom": 1.1, "centre_eV": -6.09, "lower_mark_eV": -9.3, "upper_mark_eV": -2.5}, "In 5p": {"electrons_per_atom": 2.3, "centre_eV": -3.56, "lower_mark_eV": null, "upper_mark_eV": -1.4}, "C 2p": {"electrons_per_atom": 3.3, "centre_eV": -4.73, "lower_mark_eV": -6.3, "upper_mark_eV": -3.0}}, "states_at_the_fermi_level_per_eV_per_atom": 0.37, "mean_states_per_eV_per_atom_in_ranges_from_the_fermi_level": {"−1.5 to 0 eV": 0.36, "−0.3 to 0 eV": 0.27, "0 to 0.3 eV": 0.5, "0 to 1.5 eV": 0.66}, "shares_at_the_fermi_level_percent": {"Ti 3d": 59, "W 5d": 25, "In 5p": 8, "C 2p": 3, "In 5s": 1, "the rest": 4}, "states_at_the_fermi_level_per_eV_per_atom_of_its_element": {"Ti 3d": 0.66, "W 5d": 0.57, "In 5s": 0.01, "In 5p": 0.13, "C 2p": 0.048}}, "ground_state": {"method": "r²SCAN", "program": "our DFT code", "energy_above_hull_meV_per_atom": 60, "magnetic_order": "none"}, "notes_on_the_results": {"notes": ["Part of W 5d lies far down, among the s bands, which pull its lower mark down to −8.0 eV, so that isn't given as a value.", "Part of In 5p lies far down, among the s bands, which pull its lower mark down to −7.9 eV, so that isn't given as a value.", "Within 1.5 eV of the Fermi level the density of states, per eV and atom and averaged over about 0.1 eV, is highest (0.90) at +1.10 eV. Within 1.5 eV of the Fermi level it is lowest (0.25) at −0.20 eV."]}, "run_times": {"this_property": ["Our DFT code, r²SCAN single point with density of states (24 atoms, 192 k-points, 980-point k-mesh for the density of states): 85 s on 16 vCPUs (AMD EPYC)."]}}